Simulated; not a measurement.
{"property": "formation energy and charge levels of a defect in a 2D semiconductor or insulator", "host": "monolayer WSe₂ (2H)", "formula": "WSe2", "defect": "Zn on a site of Se", "symbol": "Zn_Se", "series": ["Atoms on a site of Se, in monolayer WSe₂, with what is put in changing", "Monolayers with Zn on the site of an anion, with the host changing"], "method": "Plane-wave PAW DFT in our DFT code, on a free-standing monolayer that repeats only in its plane, with no symmetry and no vibrations. r²SCAN+rVV10 made 69 rough relaxations in a cell of 48 sites at one k-point, from different sites, remade bonds, random moves and net spins, and from the lowest neutral shapes among 120 relaxations in the learned potential PET-MAD and in another. r²SCAN+rVV10 relaxed the lowest few at each charge in the main cell of 108 sites at Γ, and HSE06, which has no dispersion here, relaxed the lowest few of those, and each charge's shape at the next. r²SCAN+rVV10 also tried HSE06's lowest. rev-vdW-DF2 relaxed only r²SCAN+rVV10's lowest, or failing that HSE06's. Each of these three functionals has its own lattice, which is held. Forces were brought under 0.025 eV/Å. The charges from −2 to +2 were tried. The screened hybrid is a single point on HSE06's structure. It is r²SCAN with a share of exact exchange that follows the sheet's calculated screening, from 6% at short range to 100% at long range. Spin–orbit coupling is only in the values that name it, which are single points with any moment along the normal. Each listed charge's lowest state in the main cell was tested by our DFT code's search for lower electronic states. A charged cell is corrected to a lone defect by our own form of the dielectric-slab correction (after Komsa and others, Phys. Rev. X 4, 031044), with r²SCAN+rVV10's static polarisabilities and the far atoms' potentials.", "lab_check_and_known_error": "This kind missed its lab check for levels, sites and ionisation energies, and passed it for the type of doping. The levels were measured by tunnelling in Mo and W dichalcogenides on substrates, while these sheets are free, and are themselves uncertain by 0.1 to 0.35 eV. With spin–orbit shifts added, HSE06's one-electron levels missed 21 measured depths by 0.30 eV on average (14% of the gap, against a mark of 10%), mostly by being shallower, and ordered 87% of clearly different pairs rightly. Its charge transition levels missed 12 by 0.29 eV (15%), the screened hybrid's by 0.27 (14%), and both ordered only 55% rightly. HSE06 had the measured type of doping in 24 of 26 cases, and the site, shape or spin in 10 of 14, some of them measured on thicker crystals, and two hosts' ionisation energies missed by 3% on average. Before doubtful measurements were set aside those were 25 of 29, 10 of 15 and, for three hosts, 6%. No formation energy was checked against a measurement. In r²SCAN+rVV10, and mostly in Mo and W dichalcogenides, a cell about twice as large moved formation energies and levels by 0.02 eV on average (under 1% of the mean energy or gap), though a shallow carrier's can move by 0.2. In that functional VASP repeated 49 formation energies to 0.02 eV on average (0.7% of their mean size), and 99 levels to under 0.01 eV (0.3% of the gap). In 59 cases from across this kind, a search with three times the starts found an HSE06 state that was over 0.1 eV lower (4% of a typical gap) at 10 of 195 charges, by up to 0.85 eV, though at none in a Mo or W dichalcogenide.", "definitions": "A defect counts as named while its guests stay near their sites and no other atom leaves its own by most of a bond. Other defects of the same atoms, such as swaps, weren't searched in full. Charge transition levels are thermodynamic, between the lowest shapes and spins found at each charge, and include the weakly screened energy of charging a sheet in vacuum. Of the band gaps, only the screened hybrid's and G₀W₀'s have that energy too, so a level just beyond another method's edge (a negative depth) can be inside a free sheet's gap. The screened hybrid's depths can be a few tenths of an eV too large, as its gap is mostly wider than G₀W₀'s and lacks spin–orbit coupling. A substrate or a dielectric would narrow the gap, and make donors and acceptors shallower. A carrier spreads over the cell if its mean weight on the outer half of the atoms is over 60% of that on all. A charge that is only such a carrier isn't counted, and a method that doesn't hold a charge has no value for its levels. A defect that is positive at mid-gap acts as a donor, and one that is negative as an acceptor, while a neutral one may still be a deep trap. There two charges are given where a level lies within 0.1 eV, and a neutral defect's spread carrier counts as given up. The screening length is 2π times the in-plane polarisability. One-electron levels are Kohn–Sham eigenvalues above that method's valence band, aligned by the far atoms with no charge correction. They're among the ten bands on either side of the last filled one, less those that spread over the cell. Without spin or spin–orbit coupling each holds two electrons. HSE06's solid reservoirs have r²SCAN+rVV10's cells, which are scaled to its own minimum unless they hold layers, chains or molecules. In a limit that is rich in one of the host's elements, the monolayer sets the other's, and no further compound is considered. A method in which the monolayer is unstable against its elements has no such limits. Heights count from the bent sheet, and nearest atoms are in Å from the defect's middle, with z along the normal. Moments are Hirshfeld's. A small v is a vacancy.", "notes": ["In r²SCAN+rVV10 the level to the charge +2 lies well inside the valence band, and isn't listed."], "host_values": {"lattice_constants_Å": {"HSE06": [3.287], "r²SCAN+rVV10": [3.299], "rev-vdW-DF2": [3.304]}, "bonds_in_HSE06_Å": {"W–Se": [2.52]}, "band_gap_eV": {"HSE06": 2.08, "screened hybrid": 2.58, "r²SCAN+rVV10": 1.7, "rev-vdW-DF2": 1.6, "r²SCAN+rVV10 with spin–orbit coupling": 1.41, "G₀W₀ from r²SCAN, on HSE06's structure": 2.35}, "valence_band_from_the_vacuum_eV": {"HSE06": -5.47, "screened hybrid": -5.77, "r²SCAN+rVV10": -5.34, "rev-vdW-DF2": -5.31, "r²SCAN+rVV10 with spin–orbit coupling": -5.09}, "static_screening_length_in_r²SCAN+rVV10_Å": 44.1, "formation_energy_eV_per_formula_unit": {"HSE06": -1.94, "r²SCAN+rVV10": -1.62, "rev-vdW-DF2": -1.48}}, "formation_energy_when_neutral_eV": {"from hcp Zn and solid Se (P3_121)": {"HSE06": 3.59, "r²SCAN+rVV10": 3.7, "rev-vdW-DF2": 3.46}, "on the two limits": "They are lower bounds, since a guest's own compounds with the host's elements may form first, which can raise them by several eV.", "W-rich, with Zn from hcp Zn": {"HSE06": 2.62, "r²SCAN+rVV10": 2.89, "rev-vdW-DF2": 2.72}, "Se-rich, with Zn from hcp Zn": {"HSE06": 3.59, "r²SCAN+rVV10": 3.7, "rev-vdW-DF2": 3.46}}, "charge_with_the_Fermi_level_at_mid_gap": {"HSE06": "0", "screened hybrid": "0", "r²SCAN+rVV10": "0", "rev-vdW-DF2": "0"}, "charges_stable_within_the_gap": {"HSE06": [1, 0, -1], "screened hybrid": [1, 0, -1]}, "charge_transition_levels": [{"transition": "(+1/0)", "from_the_vacuum_eV": {"HSE06": -5.24, "screened hybrid": -5.27, "r²SCAN+rVV10": -5.26, "rev-vdW-DF2": -5.19, "r²SCAN+rVV10 with spin–orbit coupling": -5.22}, "above_the_valence_band_eV": {"HSE06": 0.24, "screened hybrid": 0.5, "r²SCAN+rVV10": 0.08, "rev-vdW-DF2": 0.13, "r²SCAN+rVV10 with spin–orbit coupling": -0.13}, "below_the_conduction_band_eV": {"HSE06": 1.84, "screened hybrid": 2.08, "r²SCAN+rVV10": 1.62, "rev-vdW-DF2": 1.47, "r²SCAN+rVV10 with spin–orbit coupling": 1.54}}, {"transition": "(0/-1)", "from_the_vacuum_eV": {"HSE06": -3.98, "screened hybrid": -4.03, "r²SCAN+rVV10": -4.07, "rev-vdW-DF2": -4.15, "r²SCAN+rVV10 with spin–orbit coupling": -4.05}, "above_the_valence_band_eV": {"HSE06": 1.49, "screened hybrid": 1.74, "r²SCAN+rVV10": 1.28, "rev-vdW-DF2": 1.16, "r²SCAN+rVV10 with spin–orbit coupling": 1.04}, "below_the_conduction_band_eV": {"HSE06": 0.58, "screened hybrid": 0.84, "r²SCAN+rVV10": 0.42, "rev-vdW-DF2": 0.44, "r²SCAN+rVV10 with spin–orbit coupling": 0.38}}, {"transition": "(-1/-2)", "from_the_vacuum_eV": {"HSE06": -3.0, "screened hybrid": -3.04, "r²SCAN+rVV10": -3.08, "rev-vdW-DF2": -3.15, "r²SCAN+rVV10 with spin–orbit coupling": -3.08}, "above_the_valence_band_eV": {"HSE06": 2.47, "screened hybrid": 2.73, "r²SCAN+rVV10": 2.26, "rev-vdW-DF2": 2.16, "r²SCAN+rVV10 with spin–orbit coupling": 2.01}, "below_the_conduction_band_eV": {"HSE06": -0.39, "screened hybrid": -0.15, "r²SCAN+rVV10": -0.56, "rev-vdW-DF2": -0.56, "r²SCAN+rVV10 with spin–orbit coupling": -0.6}}], "agreement_of_the_methods": "HSE06, r²SCAN+rVV10 and rev-vdW-DF2 agree on the sign of the formation energy from the elements, and span 0.24 eV, or 6% of the largest. HSE06, screened hybrid, r²SCAN+rVV10 and rev-vdW-DF2 agree on its charge at mid-gap. From the vacuum, the 4 functionals' (+1/0) levels span 0.08 eV, or 4% of HSE06's gap. From the vacuum, the 4 functionals' (0/-1) levels span 0.17 eV, or 8% of HSE06's gap. From the vacuum, the 4 functionals' (-1/-2) levels span 0.15 eV, or 7% of HSE06's gap.", "states": [{"charge": 1, "method": "HSE06", "net_spin_μB": 1, "structure": "One Zn lies 0.19 Å outwards and 0.18 Å sideways from a site of Se, with 3 W at 2.65 (×2) and 2.74 Å.", "largest_moments_μB": ["W 0.38", "W 0.36", "Zn 0.10", "W -0.05"], "Bader_charges_e": ["Zn +0.37"], "one_electron_levels_in_the_gap_eV": {"HSE06": ["0.08: up, filled, 63% on W, 29% on Se, 8% on Zn", "0.95: up, empty, 60% on W, 28% on Se, 12% on Zn", "1.44: up, empty, 49% on Zn, 30% on W, 21% on Se", "1.07 (×2): down, empty, 59% on W, 27% on Se, 14% on Zn", "1.57: down, empty, 46% on Zn, 32% on W, 22% on Se"], "r²SCAN+rVV10 with spin–orbit coupling": ["0.38: empty", "0.42: empty", "0.48: empty", "0.88: empty", "0.99: empty"]}, "charge_correction_eV": 0.78, "nearest_atoms": ["Zn 0.00 0.00 1.81", "W 1.74 0.99 -0.06", "W 0.22 -1.83 -0.10", "W -1.47 1.09 -0.10", "Se -3.07 0.10 1.63", "Se -1.44 -2.72 1.63", "Se 1.75 2.88 1.63", "Se 3.38 0.06 1.63", "Se -1.47 2.93 1.64", "Se 1.81 -2.75 1.64", "Se 0.14 0.08 -1.75"]}, {"charge": 0, "method": "HSE06", "net_spin_μB": 2, "structure": "One Zn lies 0.09 Å outwards from a site of Se, with 3 W at 2.63 Å.", "largest_moments_μB": ["W 0.48", "W 0.48", "W 0.48", "Zn 0.21"], "Bader_charges_e": ["Zn +0.31"], "one_electron_levels_in_the_gap_eV": {"HSE06": ["0.23 (×2): up, filled, 60% on W, 29% on Se, 11% on Zn", "1.81: up, empty, 47% on Zn, 30% on W, 23% on Se", "1.46 (×2): down, empty, 59% on W, 26% on Se, 14% on Zn", "2.01: down, empty, 42% on Zn, 34% on W, 24% on Se"], "r²SCAN+rVV10 with spin–orbit coupling": ["0.08: filled", "0.11: filled", "0.77: empty", "0.82: empty", "1.23: empty", "1.40: empty"]}, "nearest_atoms": ["Zn 0.00 0.00 1.71", "W -1.67 0.96 -0.08", "W 0.00 -1.93 -0.08", "W 1.67 0.97 -0.08", "Se 3.25 0.00 1.64", "Se 1.63 -2.82 1.64", "Se -1.63 2.82 1.64", "Se -3.26 0.00 1.64", "Se 1.62 2.82 1.64", "Se -1.63 -2.82 1.64", "Se 0.00 0.00 -1.69"], "next_states_found": [{"higher_by_eV": {"HSE06": 0.14}, "net_spin_μB": 0, "structure": "One Zn lies 0.10 Å outwards and 0.18 Å sideways from a site of Se, with 3 W at 2.56 and 2.66 (×2) Å."}]}, {"charge": -1, "method": "HSE06", "net_spin_μB": 1, "structure": "One Zn lies 0.08 Å sideways from a site of Se, with 3 W at 2.56 and 2.60 (×2) Å.", "largest_moments_μB": ["W 0.41", "W 0.40", "Zn 0.10", "W -0.08", "W -0.06"], "Bader_charges_e": ["Zn +0.24"], "one_electron_levels_in_the_gap_eV": {"HSE06": ["0.62: up, filled, 60% on W, 28% on Se, 12% on Zn", "0.67: up, filled, 59% on W, 26% on Se, 14% on Zn", "0.83: down, filled, 59% on W, 26% on Se, 15% on Zn", "1.75: down, empty, 60% on W, 27% on Se, 13% on Zn"], "r²SCAN+rVV10 with spin–orbit coupling": ["0.45: filled", "0.48: filled", "0.60: filled", "1.08: empty"]}, "charge_correction_eV": 0.71, "nearest_atoms": ["Zn 0.00 0.00 1.62", "W 0.00 -1.91 -0.08", "W -1.64 1.10 -0.07", "W 1.63 1.10 -0.07", "Se 1.62 -2.77 1.64", "Se -1.63 -2.77 1.64", "Se 3.22 0.08 1.63", "Se -3.22 0.08 1.63", "Se -1.61 2.93 1.64", "Se 1.61 2.93 1.64", "Se 0.00 0.06 -1.67"], "next_states_found": [{"higher_by_eV": {"HSE06": 0.31}, "net_spin_μB": 3, "structure": "One Zn lies 0.41 Å outwards from a site of Se, with 3 W at 2.83 Å."}]}, {"charge": -2, "method": "HSE06", "net_spin_μB": 0, "structure": "One Zn lies 0.09 Å inwards from a site of Se, with 3 W at 2.55 Å.", "Bader_charges_e": ["Zn +0.19"], "one_electron_levels_in_the_gap_eV": {"HSE06": ["1.09 (×2): filled, 60% on W, 25% on Se, 15% on Zn"], "r²SCAN+rVV10 with spin–orbit coupling": ["0.86 (×4): filled"]}, "charge_correction_eV": 2.95, "nearest_atoms": ["Zn 0.00 0.00 1.54", "W 1.71 0.99 -0.07", "W -0.01 -1.98 -0.07", "W -1.72 0.99 -0.07", "Se 0.00 0.00 -1.63", "Se 1.63 -2.82 1.64", "Se -3.26 0.00 1.64", "Se 3.26 0.00 1.64", "Se -1.63 2.83 1.64", "Se 1.62 2.83 1.64", "Se -1.64 -2.82 1.64"]}], "lowest_neutral_shapes_of_the_search": [{"method": "r²SCAN+rVV10, roughly, in the small cell", "above_the_lowest_eV": 0.0, "net_spin_μB": 2, "structure": "One Zn lies on a site of Se, with 3 W at 2.60 Å."}, {"method": "r²SCAN+rVV10, roughly, in the small cell", "above_the_lowest_eV": 0.14, "net_spin_μB": 0, "structure": "One Zn lies 0.25 Å sideways from a site of Se, with 3 W at 2.56 (×2) and 2.66 Å."}], "run_times": ["r²SCAN+rVV10 single point in our DFT code (48 atoms): 18 s on 4 vCPUs (AMD EPYC).", "r²SCAN+rVV10 rough relaxations of the search, up to eight in turn, in our DFT code, 18 runs (48 atoms): 32 to 1,381 s each on 4 vCPUs (AMD EPYC 9755).", "relaxations with a learned potential, and not DFT (48 atoms): 4 s on one shared H100.", "relaxations with the learned potential PET-MAD, and not DFT (48 atoms): 48 s on 16 vCPUs (Intel Xeon).", "r²SCAN+rVV10 single point in our DFT code, 6 runs (108 atoms): 36 to 226 s each on 16 vCPUs (AMD EPYC, AMD EPYC 9755, Intel Xeon 6975P-C).", "r²SCAN+rVV10 relaxation in our DFT code, 10 runs (108 atoms): 105 to 248 s each on 16 vCPUs (AMD EPYC 9755, Intel Xeon 6975P-C).", "HSE06 single point in our DFT code (108 atoms): 14 s on one H200.", "HSE06 relaxation in our DFT code, 9 runs (108 atoms): 14 to 22 s each on one H100.", "HSE06 search for a lower electronic state in our DFT code, 5 runs (108 atoms): 41 to 95 s each on one H100.", "r²SCAN+rVV10 search for a lower electronic state in our DFT code, 5 runs (108 atoms): 382 to 802 s each on 16 vCPUs (AMD EPYC 9755, Intel Xeon 6975P-C).", "screened hybrid single point in our DFT code (108 atoms): 24 s on one H100.", "screened hybrid single point with a search for a lower electronic state in our DFT code, 4 runs (108 atoms): 51 to 117 s each on one H100.", "rev-vdW-DF2 single point in our DFT code (108 atoms): 27 s on 16 vCPUs (AMD EPYC).", "rev-vdW-DF2 relaxation with a search for a lower electronic state in our DFT code, 4 runs (108 atoms): 109 to 336 s each on 16 vCPUs (AMD EPYC 9755, Intel Xeon 6975P-C).", "r²SCAN+rVV10 spin–orbit single point in our DFT code (108 atoms): 14 s on one H100.", "r²SCAN+rVV10 spin–orbit single point with a search for a lower electronic state in our DFT code, 4 runs (108 atoms): 23 to 52 s each on one H100."]}